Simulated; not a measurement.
{"formula": "CaMn3N3", "space_group": "P2_1/m", "property": "relaxed structure and formation energy", "method": {"name": "r²SCAN", "program": "dft", "known_error": "On magnetic metals in our tests, it missed measured formation enthalpies by 0.08 eV per atom and volumes by 2% on average. Its competing phases and elements may have used any of our builds. Put on one zero, their energies agreed within 0.13 meV per atom in nine of ten, but about one magnetic run in fifty ended in another state."}, "notes": ["A learned potential took the relaxation's first steps, and DFT finished it. No distortion of lower symmetry was looked for, except any that an order of spins or orbitals brings, so the crystal may be unstable against one.", "The hull is built from a list of measured and predicted phases of these elements, in the same method. Most of those were relaxed by a learned potential and then loosely by DFT, which in a few left the potential's cell as it was.", "In our tests the cohesive energies of 22 transition metals missed by 0.4 eV per atom on average, and a compound carries its elements' errors in proportion.", "The states at the Fermi level are averaged over about 0.1 eV.", "A label such as Mn1 counts that element's sites, in the structure's order.", "The formation energy is relative to fcc Ca, antiferromagnetic δ-Mn (lower in r²SCAN than its usual form) and N₂ molecules.", "r²SCAN can give a metal moments that are too large, or that the real one lacks, and can choose the wrong order.", "r²SCAN's large moments on Mn made several metals' volumes over 5% too large in our tests."], "caution": "Some of these results are doubtful; see the notes after them.", "values": {"formation_energy_eV_per_atom": -0.773, "energy_above_hull_meV_per_atom": 0, "cohesive_energy_eV_per_atom": 4.51, "band_gap_eV": 0.0, "states_at_fermi_level_per_eV_per_atom": 0.25, "unenhanced_sommerfeld_coefficient_mJ_per_K2_per_mol_of_atoms": 0.6, "density_g_per_cm3": 5.06, "volume_Å3_per_atom": 11.57, "magnetic_order": "antiferromagnetic", "kind_of_order_is_decided_in_this_method": true, "net_moment_μB_per_formula_unit": 0.0, "dimensions_of_bonding": 3, "is_polar": false, "nearest_neighbours_Å": {"Mn–N": 1.94, "Ca–N": 2.47}, "neighbours": {"Ca": "7 N (3 at 2.47, 2 at 2.50 and 2 at 2.52 Å), 2 Ca at 3.08 Å and 9 Mn at 3.10 to 3.24 Å", "Mn1": "3 N (2 at 1.98 and 1 at 2.03 Å), 8 Mn at 2.86 to 3.12 Å and 3 Ca (2 at 3.20 and 1 at 3.24 Å)", "Mn2 and Mn3": "4 N at 1.94 to 2.17 Å, 8 Mn at 2.86 to 3.08 Å and 3 Ca at 3.10 to 3.17 Å", "N1": "4 Mn (2 at 1.94, 1 at 2.03 and 1 at 2.17 Å) and 2 Ca at 2.47 Å", "N2": "4 Mn (2 at 1.94, 1 at 1.97 and 1 at 2.11 Å) and 2 Ca at 2.50 Å", "N3": "3 Mn (1 at 1.95 and 2 at 1.98 Å) and 3 Ca (1 at 2.47 and 2 at 2.52 Å)"}, "lowest_mixture_of_other_formulas": [{"formula": "CaMn4N4", "space_group": "I4/m", "share_of_atoms": 0.643, "formation_energy_eV_per_atom": -0.755, "structure_is_from": "our own calculations"}, {"formula": "CaMn2N2", "space_group": "Imm2", "share_of_atoms": 0.357, "formation_energy_eV_per_atom": -0.8, "structure_is_from": "our own calculations"}], "energy_above_that_mixture_meV_per_atom": -2}, "structure": {"cell": {"a": 7.544, "b": 3.078, "c": 7.935, "beta": 118.48}, "sites": [["Ca", "2e", 0.1029, 0.25, 0.3735], ["Mn", "2e", 0.3195, 0.25, 0.8379], ["Mn", "2e", 0.507, 0.25, 0.3501], ["Mn", "2e", 0.8192, 0.25, 0.9341], ["N", "2e", 0.0867, 0.25, 0.8976], ["N", "2e", 0.6507, 0.25, 0.6527], ["N", "2e", 0.7608, 0.25, 0.3403]], "relaxed_in": "r²SCAN", "before_relaxation": {"source": "a calculated one from the Alexandria database", "space_group": "P2_1/m", "cell": {"a": 7.704, "b": 2.965, "c": 7.85, "beta": 119.09}, "sites": [["Ca", "2e", 0.0766, 0.25, 0.3268], ["Mn", "2e", 0.334, 0.25, 0.7901], ["Mn", "2e", 0.5264, 0.25, 0.3901], ["Mn", "2e", 0.6932, 0.25, 0.9286], ["N", "2e", 0.1761, 0.25, 0.9168], ["N", "2e", 0.6594, 0.25, 0.6735], ["N", "2e", 0.7698, 0.25, 0.3781]]}}, "notes_on_the_results": {"notes": ["The crystal's relaxation moved far from the starting structure.", "Through its 7 N, Ca shares faces with 2 Ca, edges with 2 Ca and 9 Mn, and corners with 7 Mn. Through its 3 N, Mn1 shares edges with 3 Ca, and corners with 2 Ca and 7 Mn (Mn–N–Mn 93 to 175°). Through its 4 N, Mn2 shares edges with 3 Ca and 2 Mn, and corners with 3 Ca and 7 Mn (Mn–N–Mn 93 to 172°). Through its 4 N, Mn3 shares edges with 3 Ca and 2 Mn, and corners with 2 Ca and 8 Mn (Mn–N–Mn 94 to 175°).", "Its electrons could fill whole bands, but these overlap the next by at least 1.63 eV.", "Without a U, r²SCAN may turn an insulating nitride with moments into a metal: in our tests HSE06 opened a gap of over 0.3 eV in 12 of 40 such metals."]}, "run_times": {"relaxation_and_ground_state": ["The learned potential PET-OMat, first guess at the structure, which DFT may not use (14 atoms): 8 s on 4 vCPUs (AMD EPYC).", "r²SCAN single point, 2 runs (14 atoms, spin-polarised): 17 s (60 k-points) and 25 s (72 k-points) on 4 vCPUs (AMD EPYC).", "r²SCAN single point, 69 runs: from 8 s (14 atoms, 270 k-points, light settings) to 36 s (14 atoms, 572 k-points, spin-polarised) on 16 vCPUs (AMD EPYC), summing to 23 min.", "r²SCAN relaxation, 5 runs (spin-polarised): from 32 s (14 atoms, 240 k-points, 12 steps) to 72 s (28 atoms, 140 k-points, 9 steps) on 16 vCPUs (AMD EPYC), summing to 4.2 min.", "r²SCAN single point with band energies (14 atoms, 572 k-points, bands at 395 k-points, spin-polarised): 79 s on 16 vCPUs (AMD EPYC).", "Together these used 7.6 vCPU-hours."]}}